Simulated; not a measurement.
{"formula": "Cs2DyCl5", "space_group": "Pnma", "property": "orbital make-up of the electronic states", "method": {"name": "r²SCAN+rVV10, with Löwdin's projections of the states", "program": "our DFT code", "known_error": "In our tests on 61 crystals, our DFT code and VASP agreed within 0.05 eV on a centre and 1 point on a share nine times in ten, but another choice of orbitals often changes a share by 10 to 60% of itself, and typically moves a centre by 0.1 eV, or by 0.3 for an early metal's d and 0.7 for a metal's p."}, "notes": ["Our DFT code projects the states on free atoms' orbitals, made orthogonal by Löwdin's method, and our own script averages over energy, so counts and shares are approximate.", "A shell's centre is the mean energy of the middle 80% of its filled states, over all its element's atoms, and its marks are the means around their 10% and 90% points. Its count includes its share of the bonds, so a formally empty shell has one too.", "Energies are from the valence-band top, and states are counted down to −17 eV. A shell may have gaps between its marks, so its centre is a mean and needn't be a level. Weight in a distant band can pull a mark far out, and the centre too.", "The shares of the highest filled and the lowest empty state are means over any states that are degenerate with them. Those within 0.3 eV can differ, since a flatter band nearby can outweigh that state.", "The rest of the states lies in shells that aren't named, such as most elements' outer s, or in no orbital, as between the atoms. Most metals' empty p shells aren't projected on, so their neighbours' counts and shares take in part of that weight.", "The empty d shell of Cs isn't projected on, so the other atoms' shares take in part of that weight.", "The d shell of Dy is wide enough to take in part of the neighbours' states, so its weight in the filled states can be too high.", "These states are calculated without spin–orbit coupling, which would split Cs 5p.", "The remaining notes are on the crystal's structure and ground state.", "Dy is calculated as trivalent, with its 4f electrons held in the core, so their moment and levels are left out. Its PAW file is pslibrary's, regenerated with an added f projector that was set by agreement with VASP.", "The gap in r²SCAN+rVV10 is usually too narrow, but the 4f levels that are left out, above all Pr's and Tb's, can really lie inside a wide gap, and make the real one narrower still."], "values": {"filled_shells": {"Cs 5p": {"electrons_per_atom": 6.0, "centre_eV": -5.83, "lower_mark_eV": -5.9, "upper_mark_eV": -5.6}, "Dy 5d": {"electrons_per_atom": 1.7, "centre_eV": null, "lower_mark_eV": null, "upper_mark_eV": -0.9}, "Cl 3p": {"electrons_per_atom": 5.6, "centre_eV": -1.01, "lower_mark_eV": -2.1, "upper_mark_eV": -0.3}}, "shares_within_0.3_eV_of_the_valence_band_top_percent": {"Cl 3p": 98, "Dy 5d": 1, "the rest": 1}, "shares_within_0.3_eV_of_the_conduction_band_bottom_percent": {"Dy 5d": 82, "Cl 3p": 9, "the rest": 10}, "shares_of_the_highest_filled_state_percent": {"Cl 3p": 99, "the rest": 1}, "shares_of_the_lowest_empty_state_percent": {"Dy 5d": 81, "Cl 3p": 8, "the rest": 11}}, "structure": {"cell": {"a": 9.359, "b": 7.399, "c": 15.139}, "sites": [["Cs", "4c", 0.029, 0.25, 0.2087], ["Cs", "4c", 0.3299, 0.25, 0.9157], ["Dy", "4c", 0.3162, 0.25, 0.5668], ["Cl", "4a", 0, 0, 0], ["Cl", "4c", 0.205, 0.25, 0.4075], ["Cl", "4c", 0.4837, 0.25, 0.7029], ["Cl", "8d", 0.1577, 0.5093, 0.6204]], "relaxed_in": "r²SCAN+rVV10", "starting_structure": "a measured one from the Crystallography Open Database"}, "ground_state": {"method": "r²SCAN+rVV10", "program": "our DFT code", "energy_above_hull_meV_per_atom": 0, "magnetic_order_without_4f_moments": "none"}, "notes_on_the_results": {"notes": ["Part of Dy 5d lies far down, among the s bands, which pull its lower mark down to −13.2 eV, and can pull its centre too, which comes out at −3.31 eV, so neither is given as a value.", "The highest energy at which Cs 5p holds most of the states is −5.74 eV, and the next band begins 2.65 eV above that."]}, "run_times": {"this_property": ["Our DFT code, r²SCAN+rVV10 single point with density of states (32 atoms, 36 k-points, 192-point k-mesh for the density of states): 2.4 min on 16 vCPUs (AMD EPYC)."]}}